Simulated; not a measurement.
{"formula": "Sc4CoIr2Zn", "space_group": "R-3m", "property": "orbital make-up of the electronic states", "method": {"name": "r²SCAN, with Löwdin's projections of the states", "program": "our DFT code", "known_error": "In our tests on 61 crystals, our DFT code and VASP agreed within 0.05 eV on a centre and 1 point on a share nine times in ten, but another choice of orbitals often changes a share by 10 to 60% of itself, and typically moves a centre by 0.1 eV, or by 0.3 for an early metal's d and 0.7 for a metal's p."}, "notes": ["Our DFT code projects the states on free atoms' orbitals, made orthogonal by Löwdin's method, and our own script averages over energy, so counts and shares are approximate.", "A shell's centre is the mean energy of the middle 80% of its filled states, over all its element's atoms, and its marks are the means around their 10% and 90% points. Its count includes its share of the bonds, so a formally empty shell has one too.", "In our tests against measurement (in arXiv:1505.05245 and arXiv:2007.11150), r²SCAN put the d states of Zn and Cd 1.6 to 3.2 eV too high.", "Energies are from the Fermi level, and states are counted down to −12 eV, or −17 for Sc 3d and Zn 3d. A shell may have gaps between its marks, so its centre is a mean and needn't be a level. Weight in a distant band can pull a mark far out, and the centre too.", "Densities of states are of both spins, and are converged to about 5%, except beside narrow peaks and in dips. Those at the Fermi level are averaged over about 0.1 eV, so beside a steep edge they take in its tail.", "The rest of the states lies in shells that aren't named, such as most elements' outer s, or in no orbital, as between the atoms. Most metals' empty p shells aren't projected on, so their neighbours' counts and shares take in part of that weight.", "The d shell of Sc is wide enough to take in part of the neighbours' states, so its weight in the filled states and at the Fermi level can be too high.", "These states are calculated without spin–orbit coupling, which would split Ir 5d.", "The remaining notes are on the crystal's structure and ground state.", "r²SCAN puts the magnetic metals Cr, Fe and Co too low in energy beside many of their compounds, so one that has been made can seem unstable, most of all where that element is among its competing phases.", "r²SCAN can give a metal moments that are too large, or that the real one lacks, and can choose the wrong order."], "values": {"filled_shells": {"Sc 3d": {"electrons_per_atom": 2.0, "centre_eV": -2.29, "lower_mark_eV": -4.3, "upper_mark_eV": -0.4}, "Co 3d": {"electrons_per_atom": 7.9, "centre_eV": -1.93, "lower_mark_eV": -3.4, "upper_mark_eV": -1.1}, "Ir 5d": {"electrons_per_atom": 8.1, "centre_eV": -2.93, "lower_mark_eV": -3.8, "upper_mark_eV": -1.9}, "Zn 3d": {"electrons_per_atom": 9.9, "centre_eV": -7.49, "lower_mark_eV": -7.5, "upper_mark_eV": -7.4}}, "states_at_the_fermi_level_per_eV_per_atom": 0.38, "mean_states_per_eV_per_atom_in_ranges_from_the_fermi_level": {"−1.5 to 0 eV": 0.68, "−0.3 to 0 eV": 0.43, "0 to 0.3 eV": 0.45, "0 to 1.5 eV": 0.56}, "shares_at_the_fermi_level_percent": {"Sc 3d": 39, "Ir 5d": 15, "Co 3d": 7, "the rest": 39}, "states_at_the_fermi_level_per_eV_per_atom_of_its_element": {"Sc 3d": 0.3, "Co 3d": 0.21, "Ir 5d": 0.23, "Zn 3d": 0.012}}, "structure": {"cell": {"a": 4.559, "c": 22.362}, "sites": [["Sc", "6c", 0, 0, 0.1221], ["Sc", "6c", 0, 0, 0.3726], ["Co", "3a", 0, 0, 0], ["Ir", "6c", 0, 0, 0.2493], ["Zn", "3b", 0, 0, 0.5]], "relaxed_in": "r²SCAN", "starting_structure": "a calculated one from the Alexandria database"}, "ground_state": {"method": "r²SCAN", "program": "our DFT code", "energy_above_hull_meV_per_atom": 8, "magnetic_order": "antiferromagnetic"}, "notes_on_the_results": {"notes": ["Within 1.5 eV of the Fermi level the density of states, per eV and atom and averaged over about 0.1 eV, is highest (1.40) at −1.25 eV. It stays above half of that from −1.43 to −1.12 eV. Within 1.5 eV of the Fermi level it is lowest (0.35) at +0.90 eV."]}, "run_times": {"this_property": ["Our DFT code, r²SCAN single point with density of states (16 atoms, 9×9×9 k-mesh, 17×17×17 k-mesh for the density of states, spin-polarised): 5.0 min on 16 vCPUs (AMD EPYC)."]}}